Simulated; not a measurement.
{"formula": "CaScAg4", "space_group": "Cmmm", "property": "Bader charges", "method": {"name": "r²SCAN, with Bader's analysis of the density", "program": "our DFT code", "known_error": "In our tests on over 100 crystals, our DFT code's and VASP's mean charges of an element differed by 0.01 e in the median, and by about 0.3 e at most, in perchlorates, where our DFT code's match a calculation with all the electrons."}, "notes": ["Sites are numbered by element in the order of the structure's list, and are given only where an element's atoms differ by 0.05 e or more.", "A Bader charge is not an oxidation state: in a salt it's usually smaller, and in an alloy it also counts how the atoms share the space.", "Our own script averages the atoms' charges, and gives any maximum of the density on a bond between two like atoms of a non-metal or metalloid to those atoms.", "Electrons between the atoms, as in an electride, count as an atom's unless the density has a maximum there."], "values": {"mean_charges_e": {"Ca": 1.34, "Sc": 1.55, "Ag": -0.72}, "charges_of_unlike_sites_e": {"Ag1": -0.69, "Ag2": -0.75}, "mean_basin_volumes_Å3": {"Ca": 12.8, "Sc": 12.4, "Ag": 23.7}}, "structure": {"cell": {"a": 5.136, "b": 9.127, "c": 5.126}, "sites": [["Ca", "2a", 0, 0, 0], ["Sc", "2c", 0.5, 0, 0.5], ["Ag", "4i", 0, 0.334, 0], ["Ag", "4j", 0, 0.1745, 0.5]], "relaxed_in": "r²SCAN", "starting_structure": "a calculated one from the Alexandria database"}, "ground_state": {"method": "r²SCAN", "program": "our DFT code", "energy_above_hull_meV_per_atom": 69, "magnetic_order": "none"}, "run_times": {"this_property": ["Our DFT code, r²SCAN single point with Bader charges (6 atoms, 720 k-points): 23 s on 4 vCPUs (AMD EPYC)."]}}